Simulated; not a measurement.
{"formula": "DyCo3Ga2", "space_group": "P6/mmm", "property": "relaxed structure and formation energy", "method": {"name": "r²SCAN", "program": "our DFT code", "known_error": "On magnetic metals in our tests, it missed measured formation enthalpies by 0.08 eV per atom and volumes by 2% on average. Its competing phases and elements may have used any of our builds. Put on one zero, their energies agreed within 0.13 meV per atom in nine of ten, but about one magnetic run in fifty ended in another state."}, "notes": ["A learned potential took the relaxation's first steps, and DFT finished it. No distortion of lower symmetry was looked for, except any that an order of spins or orbitals brings, so the crystal may be unstable against one.", "The hull is built from a list of measured and predicted phases of these elements, in the same method. Most of those were relaxed by a learned potential and then loosely by DFT, which in a few left the potential's cell as it was.", "The states at the Fermi level are averaged over about 0.1 eV.", "A label such as Dy1 counts that element's sites, in the structure's order.", "The formation energy is relative to hcp Dy (taken without spin, though weak 5d moments would lower that metal by about 20 meV per atom in r²SCAN with 4f frozen), ferromagnetic fcc Co (lower in r²SCAN than its usual form) and α-Ga.", "The relaxed crystal is itself among the listed phases, one from the Materials Project.", "Dy is calculated as trivalent, with its 4f electrons held in the core, so their moment and levels are left out. Its PAW file is pslibrary's, regenerated with an added f projector that was set by agreement with VASP.", "Holding 4f in the core leaves false steps in formation energy from one lanthanide to the next. The energy above the hull mostly cancels these steps. r²SCAN puts the magnetic metals Cr, Fe and Co too low in energy beside many of their compounds, so one that has been made can seem unstable, most of all where that element is among its competing phases. In our tests, the formation energies of CoSb, Co₂P, Zr₂Co, HfCo₂, FeGe, FeSi and Cr₃Si lay about 0.1 to 0.2 eV per atom above measured ones, but those of Pt's alloys with Cr or Fe (CrPt₃, FePt, FePt₃ and Fe₃Pt) lay about as far below. A frozen 4f shell overstates the lanthanides' contraction.", "r²SCAN can give a metal moments that are too large, or that the real one lacks, and can choose the wrong order."], "structure": {"cell": {"a": 8.756, "c": 3.985}, "sites": [["Dy", "1a", 0, 0, 0], ["Dy", "2d", "1/3", "2/3", 0.5], ["Co", "3f", 0.5, 0, 0], ["Co", "6l", 0.1853, 0.3706, 0], ["Ga", "6k", 0.3075, 0, 0.5]], "relaxed_in": "r²SCAN", "before_relaxation": {"source": "a calculated one from the Materials Project", "space_group": "P6/mmm", "cell": {"a": 8.955, "c": 3.859}, "sites": [["Dy", "1a", 0, 0, 0], ["Dy", "2d", "1/3", "2/3", 0.5], ["Co", "3f", 0.5, 0, 0], ["Co", "6l", 0.1832, 0.3664, 0], ["Ga", "6k", 0.3114, 0, 0.5]]}}, "values": {"formation_energy_eV_per_atom": -0.326, "energy_above_hull_meV_per_atom": 59, "band_gap_eV": 0.0, "states_at_fermi_level_per_eV_per_atom": 0.56, "unenhanced_sommerfeld_coefficient_mJ_per_K2_per_mol_of_atoms": 1.31, "density_g_per_cm3": 9.01, "volume_Å3_per_atom": 14.7, "magnetic_order_without_4f_moments": "antiferromagnetic", "kind_of_order_is_decided_in_this_method": true, "net_moment_without_4f_moments_μB_per_formula_unit": 0.0, "dimensions_of_bonding": 3, "is_polar": false, "nearest_neighbours_Å": {"Co–Co": 2.4, "Co–Ga": 2.45, "Dy–Co": 2.81}, "neighbours": {"Dy1": "6 Co at 2.81 Å and 12 Ga at 3.35 Å", "Dy2": "12 Co (6 at 3.00 and 6 at 3.22 Å) and 6 Ga at 3.04 Å", "Co1": "4 Co at 2.40 Å, 4 Ga at 2.61 Å and 4 Dy at 3.22 Å", "Co2": "4 Co (2 at 2.40 and 2 at 2.81 Å), 4 Ga at 2.45 Å and 3 Dy (1 at 2.81 and 2 at 3.00 Å)", "Ga": "6 Co (4 at 2.45 and 2 at 2.61 Å), 2 Ga at 2.69 Å and 4 Dy (2 at 3.04 and 2 at 3.35 Å)"}, "shortest_distances_of_other_pairs_Å": {"Dy–Dy": 3.99}, "lowest_mixture_of_other_formulas": [{"formula": "DyGa2", "space_group": "P6/mmm", "share_of_atoms": 0.5, "formation_energy_eV_per_atom": -0.769, "structure_is_from": "the Materials Project"}, {"formula": "Co", "share_of_atoms": 0.5}], "energy_above_that_mixture_meV_per_atom": 59}, "notes_on_the_results": {"notes": ["Another structure of this formula, one built by analogy with a form of TbCo₃Ga₂, in space group P-62m, lies 18 meV per atom below the crystal. That structure has a formation energy of −0.343 eV per atom and 14.9 Å³ per atom, and is listed with 18 atoms in its primitive cell. On its own mesh of k-points, that structure's gap is zero in r²SCAN."]}, "run_times": {"relaxation_and_ground_state": ["The learned potential PET-OMat, first guess at the structure, which DFT may not use (18 atoms): 10 s on 4 vCPUs (AMD EPYC).", "Our DFT code, r²SCAN single point, 2 runs (18 atoms): 19 s (250 k-points, light settings) and 28 s (54 k-points, spin-polarised) on 4 vCPUs (AMD EPYC).", "Our DFT code, r²SCAN single point, 45 runs (spin-polarised): from 13 s (18 atoms, 360 k-points, light settings) to 3.7 min (36 atoms, 180 k-points, light settings) on 16 vCPUs, summing to 39 min.", "Our DFT code, r²SCAN relaxation, 4 runs (spin-polarised): from 30 s (18 atoms, 250 k-points, 9 steps) to 2.3 min (36 atoms, 5×5×5 k-mesh, 7 steps) on 16 vCPUs, summing to 4.5 min.", "Our DFT code, r²SCAN single point with band energies (36 atoms, 252 k-points, bands at 68 k-points, spin-polarised): 1.8 min on 16 vCPUs (AMD EPYC).", "Together these used 12 vCPU-hours."]}}